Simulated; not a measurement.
{"formula": "Mg3Ru5P4", "space_group": "Pm", "property": "optical response and colour of a metal", "method": {"name": "r²SCAN", "program": "dft", "known_error": "In our tests on 21 metals, its reflectance near 633 nm missed the measured one by 4 percentage points in the median, but by 19 to 28 in copper, TiN and AuAl₂, and in an earlier test by 38 in VN."}, "notes": ["The spectrum is that of independent particles, without local fields or spin–orbit coupling. The free electrons' damping isn't calculated, but taken as 0.1 eV. The transitions between bands are smeared by 0.1 eV, and their lifetimes, which would smooth peaks and dips, are left out.", "A reflectance is a flat surface's at normal incidence, and the colour is that of its mirror reflection in daylight. They and ε are means over polarisations. The film is free-standing and has that mean ε, and the sunlight is AM1.5G. The sphere is far smaller than the wavelength, and a value for a range is a mean over photon energy.", "The lowest plasmon is taken as the first energy at which ε₁ rises through zero with an ε₂ under 2, or under 5 if that zero is sharp. The strongest peak of energy loss can lie far higher. Over 8 eV ε₁ often grazes zero, so the plasmon can be many eV wide, and another zero could have counted. Its energy hasn't been tested against measurement."], "values": {"unscreened_plasma_energy_of_free_electrons_eV": 2.32, "least_unscreened_plasma_energy_over_polarisations_eV": 1.87, "polarisation_of_plasmon_and_onset": "in the direction in which the crystal conducts best", "lowest_plasmon_eV": 21.46, "interband_onset_eV": null, "reflectance_percent": {"450 nm": 49, "550 nm": 47, "633 nm": 50, "650 nm": 50}, "permittivity_at_633_nm": {"ε1": 6.9, "ε2": 21}, "interband_ε2": {"0.5 eV": 38, "0.75 eV": 34, "1 eV": 32, "1.25 eV": 27, "1.5 eV": 22, "2 eV": 20, "3 eV": 16, "5 eV": 9.0}, "colour_CIELAB": {"L*": 75, "a*": 1, "b*": -1, "C*": 2}, "sunlight_absorbed_by_an_opaque_piece_percent": 48, "daylight_through_a_10_nm_film_percent": 23, "width_of_hyperbolic_range_eV": 0.0, "absorption_of_a_small_sphere_in_water_um2_per_um3": {"400 to 700 nm": 12, "700 to 1350 nm": 4.9}, "mean_interband_ε2_from_800_to_2500_nm": 30}, "structure": {"cell": {"a": 6.448, "b": 3.799, "c": 6.911, "beta": 90.14}, "sites": [["Mg", "1a", 0, 0, 0], ["Mg", "1a", 0.486, 0, 0.824], ["Mg", "1b", 0.5352, 0.5, 0.4931], ["Ru", "1a", 0.373, 0, 0.2197], ["Ru", "1a", 0.8583, 0, 0.5995], ["Ru", "1b", 0.0599, 0.5, 0.3209], ["Ru", "1b", 0.1691, 0.5, 0.7133], ["Ru", "1b", 0.6689, 0.5, 0.1066], ["P", "1a", 0.2049, 0, 0.5144], ["P", "1a", 0.7413, 0, 0.2861], ["P", "1b", 0.2914, 0.5, 0.0416], ["P", "1b", 0.8051, 0.5, 0.7888]], "relaxed_in": "r²SCAN", "starting_structure": "a guess, made by putting other elements into another crystal's structure, and relaxing or resizing it with learned potentials"}, "ground_state": {"method": "r²SCAN", "program": "dft", "energy_above_hull_meV_per_atom": 12, "magnetic_order": "none"}, "notes_on_the_results": {"notes": ["The free electrons' plasma energy is 2.32 eV (2.7 along b, 2.3 at 41° from c and 1.9 at 41° from a). The plasmon is given for light polarised in the direction in which the crystal conducts best. That polarisation's ε₁ first rises through zero at 0.42 eV, but with an ε₂ of 45 that is too damped to count as a plasmon. The lowest zero that is sharp, or has little loss, is the plasmon at 21.46 eV.", "For light polarised in the direction in which the crystal conducts best, the ε₂ of the transitions between bands is already over 1 at 0.3 eV, the lowest energy that is looked at, so no onset is given. A clear window, in which it stays under 1 just above the plasmon, is looked for only where the plasmon lies under 5 eV.", "At 633 nm, by axis, ε is 2.8 + 22i along b, 6.1 + 21i at 38° from c and 12 + 19i at 38° from a. Depending on the polarisation, the reflectance runs from 43 to 54%, a contrast of 11 points.", "The absorption of a small sphere of it in water has no strong, clear peak between 0.5 and 5 eV, but rises to 48 μm² per μm³ by 5 eV. The sphere's plasmon needs ε₁ near −3.5 and a small ε₂.", "From 2.83 eV to 4.50 eV, ε₁ is negative for one polarisation and positive for another, and that is the widest of several such stretches. But to count as hyperbolic it has to be larger in size than ε₂ in both, and no such range is 0.05 eV wide. Within that stretch it comes nearest at 3.40 eV, where ε is −3.9 + 14i at 4° from c and 3.9 + 12i nearly perpendicular to the bc plane."]}, "run_times": {"this_property": ["r²SCAN single point with independent-particle optics (12 atoms, 360 k-points, 180-point k-mesh for the optics, 145 bands, k·p interpolation between the k-points): 43 s on 16 vCPUs (AMD EPYC)."]}}